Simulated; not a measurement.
{"formula": "KTi2V3O12", "space_group": "R-3c", "property": "spin–orbit splittings at the band edges", "method": {"name": "r²SCAN with spin–orbit coupling", "program": "dft", "known_error": "In our tests on 11 semiconductors with no atom heavier than tellurium, r²SCAN's split-off energies were typically 5% under the measured ones (in Carrier and Wei, arXiv:cond-mat/0403409), while its gaps are usually too narrow, and its spin splittings have had only one test against measurement (Sakano et al., arXiv:1205.3005)."}, "notes": ["The bands, and so the gap, were made self-consistent with spin–orbit coupling, with no atom moved.", "The crystal has an inversion, which with time reversal keeps every level twofold, so no band's spins are split.", "Coordinates of k are in the reciprocal axes of the conventional cell.", "The remaining notes are on the crystal's structure and ground state.", "In our tests on thirteen oxides of pentavalent V, the gap in r²SCAN was from 13% narrower than the measured one to 30% wider, and more often wider."], "values": {"r²SCAN_gap_without_the_coupling_eV": 2.5, "r²SCAN_gap_with_the_coupling_eV": 2.49, "valence_top_at": "Γ", "conduction_bottom_at": "near k = (0.48, 0, 0.54)", "valence_spin_splitting_meV": 0, "valence_spin_splitting_coefficient_α_eV_Å": 0, "conduction_spin_splitting_meV": 0, "conduction_spin_splitting_coefficient_α_eV_Å": 0}, "structure": {"cell": {"a": 8.931, "c": 23.778}, "sites": [["K", "6b", 0, 0, 0], ["Ti", "12c", 0, 0, 0.1456], ["V", "18e", 0.2808, 0, 0.25], ["O", "36f", 0.0299, 0.1872, 0.9039], ["O", "36f", 0.0429, 0.1955, 0.1925]], "relaxed_in": "r²SCAN", "starting_structure": "a guess, made by putting other elements into another crystal's structure, and relaxing or resizing it with learned potentials"}, "ground_state": {"method": "r²SCAN", "program": "dft", "energy_above_hull_meV_per_atom": 0, "magnetic_order": "none"}, "notes_on_the_results": {"notes": ["Without the coupling, neither edge is a threefold level that lies clear of the other bands, so no split-off energy is given."]}, "run_times": {"this_property": ["r²SCAN+SOC single point with band energies (36 atoms, 16 k-points, with a search for the band edges over many further k-points): 41 s on 16 vCPUs (Intel Xeon)."]}}